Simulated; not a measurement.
{"formula": "La2MgHfO6", "space_group": "P2_1/c", "property": "band gap", "method": {"name": "HSE06, without phonons or spin–orbit coupling, but for the values that name the coupling", "program": "dft"}, "notes": ["The change that spin–orbit coupling makes to the gap is from HSE06 made self-consistent with it.", "Coordinates of k are in the reciprocal axes of the conventional cell."], "structure": {"cell": {"a": 5.66, "b": 5.761, "c": 9.833, "beta": 124.92}, "sites": [["La", "4e", 0.2384, 0.0419, 0.7489], ["Mg", "2a", 0, 0, 0], ["Hf", "2d", 0.5, 0, 0.5], ["O", "4e", 0.1581, 0.2042, 0.451], ["O", "4e", 0.2443, 0.7079, 0.4484], ["O", "4e", 0.3463, 0.0296, 0.2516]], "relaxed_in": "r²SCAN", "starting_structure": "a calculated one from the Alexandria database"}, "values": {"band_gap_eV": 6.18, "gap_type": "direct", "valence_top_at": "zone-boundary point k = (0.5, 0, 0)", "conduction_bottom_at": "zone-boundary point k = (0.5, 0, 0)", "least_direct_gap_eV": 6.18, "band_gap_with_spin_orbit_eV": 6.16, "gap_type_with_spin_orbit": "indirect, but nearly direct", "least_direct_gap_with_spin_orbit_eV": 6.17}, "ground_state": {"method": "r²SCAN", "program": "dft", "energy_above_hull_meV_per_atom": 0, "band_gap_eV": 4.99, "band_gap_with_spin_orbit_eV": 4.99, "magnetic_order": "none"}, "notes_on_the_results": {"on_the_method": {"known_error": "In our tests on 19 crystals other than halides to which it gave over 6 eV, HSE06 missed the measured gap, mostly an edge of absorption, by 0.65 eV on average, and was usually too narrow."}}, "run_times": {"this_property": ["HSE06 single point with band energies, 2 runs (20 atoms): 21 s (18 k-points, bands at 1 k-point) and 28 s (24 k-points, bands at 6 k-points) on 16 vCPUs (AMD EPYC).", "HSE06+SOC single point with band energies (20 atoms, 18 k-points, bands at 1 k-point): 91 s on 32 vCPUs (AMD EPYC).", "Together these used 62 vCPU-minutes."]}}